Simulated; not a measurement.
{"formula": "MoO3·H2O", "space_group": "P-1", "property": "refractive index and optical absorption", "method": {"name": "r²SCAN+rVV10 by independent particles, moved to HSE06's gap, without excitons, local fields, phonons or spin–orbit coupling", "program": "dft", "known_error": "In our tests on 54 crystals with direct gaps over 1.2 eV, it missed the refractive index measured below the gap by 3% on average, while Abbe numbers were about a quarter too high, and absorption near the edge was often only half the measured."}, "notes": ["Local fields would lower the index and the absorption most for light polarised perpendicular to its chains.", "The onsets share the error of HSE06's gap. In our tests on 35 oxides of early transition metals to which it gave over 4 eV, HSE06's gap was always wider than the measured one, mostly an edge of absorption, by 1.0 eV on average.", "Coordinates of k are in the reciprocal axes of the conventional cell.", "The remaining notes are on the crystal's structure and ground state.", "In a wide-gap oxide of Ti, V, Nb, Ta, Mo or W, the gap in r²SCAN+rVV10 is typically 0 to 15% below the measured edge of absorption, by our tests."], "caution": "The crystal's structure or ground state is in some doubt; see the notes after the results.", "structure": {"cell": {"a": 3.682, "b": 6.419, "c": 7.452, "alpha": 63.08, "beta": 79.68, "gamma": 75.7}, "sites": [["Mo", "2i", 0.246, 0.3329, 0.2102], ["O", "2i", 0.0963, 0.7109, 0.1902], ["O", "2i", 0.1822, 0.2351, 0.465], ["O", "2i", 0.266, 0.5709, 0.8689], ["O", "2i", 0.3779, 0.0805, 0.1749], ["H", "2i", 0.0251, 0.2662, 0.6902], ["H", "2i", 0.2679, 0.8225, 0.1285]], "relaxed_in": "r²SCAN+rVV10", "starting_structure": "a calculated one from the Materials Project"}, "values": {"refractive_index_at_long_wavelengths": 1.97, "electronic_permittivity": 3.9, "refractive_index_at_589_nm": 2.03, "refractive_index_at_589_nm_by_polarisation": {"at 45° from b": 1.94, "at 10° from a": 1.96, "at 22° from c": 2.17}, "birefringence_at_long_wavelengths": 0.22, "birefringence_at_589_nm": 0.239, "abbe_number": 26, "onset_of_direct_absorption_at_1_per_μm_eV": 4.76, "onset_above_band_gap_eV": 0.09, "onset_of_direct_absorption_at_10_per_μm_eV": 5.13, "direct_absorption_at_589_nm_per_μm": 0, "efficiency_of_an_ideal_solar_cell_0.5_μm_thick_by_direct_absorption_percent": 0.0}, "ground_state": {"method": "r²SCAN+rVV10", "program": "dft", "energy_above_hull_meV_per_atom": 23, "magnetic_order": "none"}, "notes_on_the_results": {"notes": ["Every transition is moved up by 1.18 eV, which makes the least direct gap 4.75 eV, as in HSE06. The band gap in HSE06 is 4.68 eV, and without phonons nothing is absorbed between the two.", "The transition across r²SCAN+rVV10's least direct gap, at a point near k = (0.45, 0.76, 0.44), is weak: its Kane energy 2|p|²/m is 0.06 eV, as a mean over polarisations. No transition at that point up to 3.0 eV higher has a mean Kane energy of 1 eV.", "Some polarisation reaches 1 per μm at 4.75 eV, and at 4.87 eV all of them do, a spread of 0.12 eV. The first polarisation lies at 25° from a and the last at 48° from b, 79° apart.", "Up to 12 eV, the mean ε₂, smoothed by 0.1 eV, has peaks of 7.5 at 6.3 eV, 4.6 at 7.2 eV and 4.6 at 9.3 eV.", "The remaining notes are on the crystal's structure and ground state.", "Learned potentials relaxed some other structures of this formula and put them higher, and DFT didn't calculate them, so one may still be lower."]}, "run_times": {"this_property": ["HSE06 single point with band energies (14 atoms, 45 k-points, bands at 10 k-points): 20 s on 16 vCPUs (Intel Xeon).", "r²SCAN+rVV10 single point with independent-particle optics (14 atoms, 140 k-points, 70-point k-mesh for the optics, 87 bands, k·p interpolation between the k-points): 18 s on 16 vCPUs (Intel Xeon).", "r²SCAN+rVV10 single point with independent-particle optics (14 atoms, 140 k-points, 1 k-point for the optics, 33 empty bands): 15 s on 16 vCPUs (Intel Xeon).", "Together these used 14 vCPU-minutes."]}}